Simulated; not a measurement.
{"series": "Ions by the loss of I from MBr3I, in the gas", "what_changes": "the central atom, M", "about": "These values are gathered from the members' own records, and the series may have further members that aren't given here. A pair of members is compared in the methods that have both. The methods disagree on it if two put it in opposite orders, each by more than any stated margin, and it's otherwise too close to tell if one is within that margin. Signs are counted likewise. A percentage is null where the mean size is within the margin. Agreement between methods doesn't show that they're right.", "quantities": [{"quantity": "the threshold at 0 K of dissociative attachment, with the electron on what is lost, in eV", "methods_and_checks": ["A threshold is the least energy that an electron has to bring for the parts at rest, with no barrier or resonance calculated, and a negative one means that the step gives out energy. Single points in PySCF, in a triple-zeta basis with diffuse functions (quadruple zeta for CCSD(T)), on ωB97X-D3(BJ) structures, with a shared spin–orbit shift and, unless the value is vertical, zero-point energy. A member may never have been made. Each ion has the lowest form that any start reached. Other isomers weren't searched for, and may lie lower. Thresholds of attachment aren't checked against measurements."], "members": [{"member": "e⁻ + CBr3I → CBr3 + I⁻", "ωB97M-V": -1.32, "PBE0-D3(BJ)": -1.41, "r²SCAN-D4": -1.56, "B2GP-PLYP-D3(BJ)": -1.23, "CCSD(T)": -1.29}, {"member": "e⁻ + SiBr3I → SiBr3 + I⁻", "ωB97M-V": 0.01, "PBE0-D3(BJ)": -0.05, "r²SCAN-D4": -0.18, "B2GP-PLYP-D3(BJ)": 0.03, "CCSD(T)": -0.02}, {"member": "e⁻ + GeBr3I → GeBr3 + I⁻", "ωB97M-V": -0.61, "PBE0-D3(BJ)": -0.57, "r²SCAN-D4": -0.69, "B2GP-PLYP-D3(BJ)": -0.46, "CCSD(T)": -0.53}, {"member": "e⁻ + SnBr3I → SnBr3 + I⁻", "ωB97M-V": -0.65, "PBE0-D3(BJ)": -0.64, "r²SCAN-D4": -0.75, "B2GP-PLYP-D3(BJ)": -0.54, "CCSD(T)": -0.59}], "agreement": {"margin": 0.05, "all methods": {"on_each_member's_sign": {"agree": 3, "disagree": 0, "too_close_to_tell": 1}, "on_each_pair's_order": {"agree": 5, "disagree": 0, "too_close_to_tell": 1}}, "PBE0-D3(BJ) against ωB97M-V": {"on_each_member's_sign": {"agree": 3, "disagree": 0, "too_close_to_tell": 1}, "on_each_pair's_order": {"agree": 5, "disagree": 0, "too_close_to_tell": 1}, "mean_difference": -0.025, "mean_absolute_difference_as_percent_of_the_mean_size": 7.7, "mean_absolute_difference_in_changes_between_members_as_percent_of_their_mean_size": 11.4}, "r²SCAN-D4 against ωB97M-V": {"on_each_member's_sign": {"agree": 3, "disagree": 0, "too_close_to_tell": 1}, "on_each_pair's_order": {"agree": 5, "disagree": 0, "too_close_to_tell": 1}, "mean_difference": -0.152, "mean_absolute_difference_as_percent_of_the_mean_size": 23.6, "mean_absolute_difference_in_changes_between_members_as_percent_of_their_mean_size": 14.1}, "B2GP-PLYP-D3(BJ) against ωB97M-V": {"on_each_member's_sign": {"agree": 3, "disagree": 0, "too_close_to_tell": 1}, "on_each_pair's_order": {"agree": 5, "disagree": 0, "too_close_to_tell": 1}, "mean_difference": 0.0925, "mean_absolute_difference_as_percent_of_the_mean_size": 14.3, "mean_absolute_difference_in_changes_between_members_as_percent_of_their_mean_size": 10.2}, "CCSD(T) against ωB97M-V": {"on_each_member's_sign": {"agree": 3, "disagree": 0, "too_close_to_tell": 1}, "on_each_pair's_order": {"agree": 5, "disagree": 0, "too_close_to_tell": 1}, "mean_difference": 0.035, "mean_absolute_difference_as_percent_of_the_mean_size": 7.7, "mean_absolute_difference_in_changes_between_members_as_percent_of_their_mean_size": 8.9}}}, {"quantity": "the threshold at 0 K of dissociative ionisation, in eV", "methods_and_checks": ["A threshold is the least energy that an electron has to bring for the parts at rest, with no barrier or resonance calculated, and a negative one means that the step gives out energy. Single points in PySCF, in a triple-zeta basis with diffuse functions (quadruple zeta for CCSD(T)), on ωB97X-D3(BJ) structures, with a shared spin–orbit shift and, unless the value is vertical, zero-point energy. A member may never have been made. Each ion has the lowest form that any start reached. Other isomers weren't searched for, and may lie lower. The check that follows covers only the members that are marked as within it. On 16 measured thresholds of dissociative ionisation (of halomethanes, three hydrides and three carbonyls), ωB97M-V is off by a mean of 0.25 eV (2.1%), which passes the limit of 3% that was set beforehand, as do its trends."], "members": [{"member": "e⁻ + CBr3I → CBr3⁺ + I + 2 e⁻", "note": "It's within the check.", "ωB97M-V": 9.39, "PBE0-D3(BJ)": 9.38, "r²SCAN-D4": 9.23, "B2GP-PLYP-D3(BJ)": 9.43, "CCSD(T)": 9.48}, {"member": "e⁻ + SiBr3I → SiBr3⁺ + I + 2 e⁻", "ωB97M-V": 10.47, "PBE0-D3(BJ)": 10.6, "r²SCAN-D4": 10.53, "B2GP-PLYP-D3(BJ)": 10.51, "CCSD(T)": 10.5}, {"member": "e⁻ + GeBr3I → GeBr3⁺ + I + 2 e⁻", "ωB97M-V": 10.44, "PBE0-D3(BJ)": 10.54, "r²SCAN-D4": 10.51, "B2GP-PLYP-D3(BJ)": 10.52, "CCSD(T)": 10.47}, {"member": "e⁻ + SnBr3I → SnBr3⁺ + I + 2 e⁻", "ωB97M-V": 10.53, "PBE0-D3(BJ)": 10.59, "r²SCAN-D4": 10.59, "B2GP-PLYP-D3(BJ)": 10.6, "CCSD(T)": 10.57}], "agreement": {"margin": 0.05, "all methods": {"on_each_member's_sign": {"agree": 4, "disagree": 0}, "on_each_pair's_order": {"agree": 3, "disagree": 0, "too_close_to_tell": 3}}, "PBE0-D3(BJ) against ωB97M-V": {"on_each_member's_sign": {"agree": 4, "disagree": 0}, "on_each_pair's_order": {"agree": 3, "disagree": 0, "too_close_to_tell": 3}, "mean_difference": 0.07, "mean_absolute_difference_as_percent_of_the_mean_size": 0.7, "mean_absolute_difference_in_changes_between_members_as_percent_of_their_mean_size": 13.3}, "r²SCAN-D4 against ωB97M-V": {"on_each_member's_sign": {"agree": 4, "disagree": 0}, "on_each_pair's_order": {"agree": 5, "disagree": 0, "too_close_to_tell": 1}, "mean_difference": 0.0075, "mean_absolute_difference_as_percent_of_the_mean_size": 0.9, "mean_absolute_difference_in_changes_between_members_as_percent_of_their_mean_size": 20.0}, "B2GP-PLYP-D3(BJ) against ωB97M-V": {"on_each_member's_sign": {"agree": 4, "disagree": 0}, "on_each_pair's_order": {"agree": 5, "disagree": 0, "too_close_to_tell": 1}, "mean_difference": 0.0575, "mean_absolute_difference_as_percent_of_the_mean_size": 0.6, "mean_absolute_difference_in_changes_between_members_as_percent_of_their_mean_size": 4.3}, "CCSD(T) against ωB97M-V": {"on_each_member's_sign": {"agree": 4, "disagree": 0}, "on_each_pair's_order": {"agree": 5, "disagree": 0, "too_close_to_tell": 1}, "mean_difference": 0.0475, "mean_absolute_difference_as_percent_of_the_mean_size": 0.5, "mean_absolute_difference_in_changes_between_members_as_percent_of_their_mean_size": 5.5}}}, {"quantity": "the threshold at 0 K of dissociative attachment, with the electron on what remains, in eV", "methods_and_checks": ["A threshold is the least energy that an electron has to bring for the parts at rest, with no barrier or resonance calculated, and a negative one means that the step gives out energy. Single points in PySCF, in a triple-zeta basis with diffuse functions (quadruple zeta for CCSD(T)), on ωB97X-D3(BJ) structures, with a shared spin–orbit shift and, unless the value is vertical, zero-point energy. A member may never have been made. Each ion has the lowest form that any start reached. Other isomers weren't searched for, and may lie lower. Thresholds of attachment aren't checked against measurements."], "members": [{"member": "e⁻ + CBr3I → CBr3⁻ + I", "ωB97M-V": -0.68, "PBE0-D3(BJ)": -0.6, "r²SCAN-D4": -0.83, "B2GP-PLYP-D3(BJ)": -0.57, "CCSD(T)": -0.74}, {"member": "e⁻ + SiBr3I → SiBr3⁻ + I", "ωB97M-V": -0.27, "PBE0-D3(BJ)": -0.07, "r²SCAN-D4": -0.08, "B2GP-PLYP-D3(BJ)": -0.1, "CCSD(T)": -0.2}, {"member": "e⁻ + GeBr3I → GeBr3⁻ + I", "ωB97M-V": -1.56, "PBE0-D3(BJ)": -1.33, "r²SCAN-D4": -1.4, "B2GP-PLYP-D3(BJ)": -1.34, "CCSD(T)": -1.45}, {"member": "e⁻ + SnBr3I → SnBr3⁻ + I", "ωB97M-V": -1.74, "PBE0-D3(BJ)": -1.58, "r²SCAN-D4": -1.65, "B2GP-PLYP-D3(BJ)": -1.66, "CCSD(T)": -1.72}], "agreement": {"margin": 0.05, "all methods": {"on_each_member's_sign": {"agree": 4, "disagree": 0}, "on_each_pair's_order": {"agree": 6, "disagree": 0}}, "PBE0-D3(BJ) against ωB97M-V": {"on_each_member's_sign": {"agree": 4, "disagree": 0}, "on_each_pair's_order": {"agree": 6, "disagree": 0}, "mean_difference": 0.167, "mean_absolute_difference_as_percent_of_the_mean_size": 15.8, "mean_absolute_difference_in_changes_between_members_as_percent_of_their_mean_size": 9.3}, "r²SCAN-D4 against ωB97M-V": {"on_each_member's_sign": {"agree": 4, "disagree": 0}, "on_each_pair's_order": {"agree": 6, "disagree": 0}, "mean_difference": 0.0725, "mean_absolute_difference_as_percent_of_the_mean_size": 13.9, "mean_absolute_difference_in_changes_between_members_as_percent_of_their_mean_size": 20.6}, "B2GP-PLYP-D3(BJ) against ωB97M-V": {"on_each_member's_sign": {"agree": 4, "disagree": 0}, "on_each_pair's_order": {"agree": 6, "disagree": 0}, "mean_difference": 0.145, "mean_absolute_difference_as_percent_of_the_mean_size": 13.6, "mean_absolute_difference_in_changes_between_members_as_percent_of_their_mean_size": 9.1}, "CCSD(T) against ωB97M-V": {"on_each_member's_sign": {"agree": 4, "disagree": 0}, "on_each_pair's_order": {"agree": 6, "disagree": 0}, "mean_difference": 0.035, "mean_absolute_difference_as_percent_of_the_mean_size": 6.1, "mean_absolute_difference_in_changes_between_members_as_percent_of_their_mean_size": 10.6}}}]}